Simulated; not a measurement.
{"formula": "BaMn2P2", "space_group": "I4/mmm", "property": "the elastic constants, and the bulk, shear and Young's moduli", "method": {"name": "small strains, starting from the crystal as relaxed in MS2", "program": "VASP 6.6.1", "run_in": "MS2", "as_run": ["VASP strained the relaxed crystal, in MS2."], "in_general": "The cell is strained slightly along each independent direction, its atoms are relaxed, and the elastic constants are read from the stresses, in the ground state's own method and magnetic order. The moduli are Hill's means for a dense polycrystal at 0 K. They say how a perfect crystal gives at first, and nothing of when it yields or breaks. Our DFT code, VASP or ABINIT gives the forces and stresses, and our own scripts fit the constants to them. Outside our DFT code they also relax the atoms, and they correct VASP's stress for its cutoff."}, "notes": ["VASP strained the relaxed crystal, in MS2."], "values": {"bulk_modulus_in_GPa": 55, "shear_modulus_in_GPa": 38, "Young's_modulus_in_GPa": 93}, "structure": {"cell": {"a": 3.981, "c": 13.021}, "sites": [["Ba", "2a", 0, 0, 0], ["Mn", "4d", 0, 0.5, 0.25], ["P", "4e", 0, 0, 0.3551]], "relaxed_in": "MS2", "starting_structure": "a measured one from the Crystallography Open Database"}, "notes_on_the_results": {"notes": ["Elastic constants in GPa (atoms relaxed under strains of about 1%, x along a and y in the plane of a and b): C₁₁ = 122, C₁₂ = 16.8, C₁₃ = 31.8, C₃₃ = 93.8, C₄₄ = 32.3, C₆₆ = 43.4.", "A polycrystal, by Hill's mean: bulk modulus 55.3 GPa, shear modulus 38.0 GPa, Young's modulus 92.8 GPa, Poisson's ratio 0.22."]}, "run_times": {"this_calculation": ["The learned potential PET-OMat, finite-difference Hessian to precondition DFT's relaxation, 5 runs (5 atoms): 13 to 14 s each on 4 vCPUs (AMD EPYC), summing to 69 s.", "VASP, MS2 relaxation in a fixed cell for the elastic constants, 5 runs (5 atoms, 17×17×17 k-mesh, spin-polarised): from 15 min (2 steps) to 2.1 h (5 steps) on 32 vCPUs (AMD EPYC), summing to 4.7 h.", "Together these used 150 vCPU-hours."]}}